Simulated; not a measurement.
{"formula": "Ag2FeF6", "space_group": "C2/m", "property": "plasma frequency and Fermi velocity", "method": {"name": "r²SCAN+U (U = 2.5 eV on Fe)", "program": "The DFT code and BoltzTraP2 26.3.1", "known_error": "In our tests on 28 metals, its plasma frequencies missed the measured ones by 13% in the median and were mostly too high, most of all in the magnets Fe and FeSn, at 1.7 and 2.6 times the measured."}, "notes": ["BoltzTraP2 interpolated the bands from 1369 irreducible k-points. The sums over the Fermi surface are at 300 K, without spin–orbit coupling. The plasma frequency is Drude's, unscreened. All electrons are taken to have one mean free path λ, which isn't calculated. Correlations that make electrons heavier are left out.", "These figures depend on the U, and this method can leave a real Mott insulator metallic.", "These are the figures of the magnetic order that is given, and can change much with that order.", "The remaining notes are on the crystal's structure and ground state.", "r²SCAN+U can choose the wrong magnetic order, or give one to a crystal that really has none."], "caution": "The crystal's structure or ground state is in some doubt; see the notes after the results.", "structure": {"cell": {"a": 5.479, "b": 9.457, "c": 4.752, "beta": 94.23}, "sites": [["Ag", "4g", 0, 0.3438, 0], ["Fe", "2c", 0, 0, 0.5], ["F", "4i", 0.2789, 0, 0.2832], ["F", "8j", 0.1554, 0.1467, 0.7389]], "relaxed_in": "r²SCAN+U (U = 2.5 eV on Fe)", "starting_structure": "a calculated one, made by putting other elements into a structure from the Materials Project or the Crystallography Open Database and relaxing it with the learned potential PET-OMat"}, "values": {"plasma_frequency_eV": 1.33, "rms_fermi_velocity_1e5_m_per_s": 1.42, "resistivity_times_mean_free_path_1e-16_ohm_m2": 42.0, "lowest_plasma_frequency_eV": 0.61, "highest_plasma_frequency_eV": 1.94, "resistivity_times_mean_free_path_along_best_axis_1e-16_ohm_m2": 19.8, "resistivity_times_mean_free_path_along_worst_axis_1e-16_ohm_m2": 180, "spin_polarisation_of_current_percent": 100}, "ground_state": {"method": "r²SCAN+U", "program": "dft", "energy_above_hull_meV_per_atom": 39, "magnetic_order": "ferrimagnetic"}, "notes_on_the_results": {"notes": ["The plasma frequency is 1.94 eV at 11° from [101], 1.07 at 19° from [10−1] and 0.61 along b, with a root mean square of 1.33.", "The resistivity times λ is 19.8 × 10⁻¹⁶ Ω m² at 9° from [101], 64.9 at 17° from [10−1] and 180 along b, with a harmonic mean of 42.0.", "The mean plasma frequency is 1.33 eV for the majority spin and 0.00 eV for the minority spin, which add in squares. In these sums the two spins have 0.46 and 0.00 states per eV and atom. With one relaxation time, the current's spin polarisation is 100%, in favour of the majority spin.", "The remaining notes are on the crystal's structure and ground state.", "Another structure of this formula, one from OQMD in space group P4_2/mnm, lies 15 meV per atom below the crystal.", "The crystal comes out as a metal with its U, which suits insulators: a U favours moments, and an order of charges or orbitals that would open a gap can be missed."]}, "run_times": {"this_property": ["r²SCAN+U single point with band energies, 6 runs (9 atoms, 756 k-points, spin-polarised): from 24 s (bands at 183 k-points) to 38 s (bands at 685 k-points) on 16 vCPUs (AMD EPYC), summing to 3.1 min.", "BoltzTraP2, band interpolation and Boltzmann transport, 3 runs (9 atoms, 3 bands): from 3 s (183 irreducible k-points) to 9 s (1,369 irreducible k-points) on 4 vCPUs (AMD EPYC), summing to 15 s.", "Together these used 50 vCPU-minutes."]}}